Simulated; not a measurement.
{"what": "the C 1s, Ti 2p and O 1s XPS lines at a defect", "defect": "C in place of N", "place": "in the electrode's outer plane at interface 1", "stack": "monoclinic HfO₂(010) between TiN(001) electrodes with 3.7 more O per nm²", "series": ["XPS lines: The electrode's outermost N site at interface 1, in a stack of monoclinic HfO₂(010) between TiN(001) electrodes with 3.7 more O per nm², by what takes it"], "model": "The clean cell has 296 atoms and an area of 107 Å², with sides of 10.6 and 10.7 Å. It repeats the electrode and the oxide with no vacuum, so it's a shorted capacitor with two interfaces, whose outer planes of metal are 21.8 Å apart. The electrode is 5 atomic planes of rock-salt TiN(001). It's strained by +2.5% and −3.0% in the plane, to fit the oxide, which has r²SCAN's lattice. The oxide has 4 O atoms beyond its formula for each interface. From interface 1 to 2, its planes of 8 cations have 12, 16, 16, 16, 16, 16, 16 and 12 O atoms before, between and after them. The learned potential PET-MAD annealed its faces from 2200 K, with springs that kept the electrode whole and the layers from mixing. r²SCAN took the lowest of 3 such stacks, tried 14 local disturbances on it (none of the last round lowered it by over 0.06 eV), and relaxed its atoms and period. It is one model, and a real interface has many structures. ", "method": "XPS binding energies by ΔSCF in VASP 6.6.1, with plane waves to 420 eV and PAW potentials, in the meta-GGA r²SCAN, the meta-GGA LAK and the GGA PBEsol, each self-consistent. A binding energy is the total energy with one core electron taken from one atom, less the ground state's, with the atoms held. The valence electrons relax about the hole. The hole is spherical and has no spin, and the other core electrons are frozen, so there are no multiplets, spin–orbit splittings, satellites or widths. The structures were relaxed beforehand in our DFT code's r²SCAN. The runs have the one k-point (¼, ¼, 0), 0.2 eV of Gaussian smearing and no spin. The electron goes to the Fermi level, so the cell stays neutral. The hole's periodic images are removed by this study's own model of a Gaussian charge between grounded plates, with the oxide's calculated optical permittivity. The metal's electrons screen the hole, partly on its own atom, whose gain is counted in the bands within about 1 eV of the Fermi level. Holes are made only in the metal and within about 5.5 Å of it, since in so small a cell a further one and its images can pull the oxide's conduction band down to the Fermi level. The defect has the lowest form that a search found near its site, from starts that were built by rule or proposed by learned potentials. It's named as it was built, and its bonds show what it became. Only a few of the added and near atoms have a hole. Most near ones were picked for a bond to an added atom or for the largest change of their potential in our DFT code, so they aren't typical. The Fermi level sets its charge. Its own images are removed by that model too, with the static permittivity and a charge that is fitted to the far atoms' levels. The PAW files are C, Hf_sv_GW, N, O and Ti_sv. Where mixing didn't settle, a run went on by direct minimisation, and any error from FEXCP is that first try's.", "known_errors": "Against measurements, this study's HSE06 values (r²SCAN's at metals) were off on average by 0.32 eV (28.4%) in 55 shifts of atoms at interfaces or defects (with the right sign in 50 of the 51 of 0.3 eV or more), 0.33 eV (12.1%) in 16 shifts between layers (with the right sign in 16 of the 16 of 0.3 eV or more) and 0.42 eV (42% of a typical shift of 1 eV) in 38 lines counted from another element's or from a metal's Fermi level. Our marks are 25% with nine right signs in ten for each of the first two groups, and 0.5 eV for the third. By those, the first misses. Without GeO₂'s values, whose miss led us to change Ge's PAW file, the first group was 0.29 eV (26.6%) off, and the first misses. 49 more measured values have no calculated one. A measured peak's assignment to a bonding is itself often inferred, and some were measured on another shell, as Ga's and Ge's 3d. Of the shifts in the first two groups, O's 12 were 0.50 eV (32.1%) off. As a test of the frozen core, HSE06's shifts between gas molecules were set against all-electron ΔSCF in PySCF: C 1s was, on average over 6 shifts, 0.09 eV (2%) off, mostly too large; Ti 2p was, in one shift, 0.29 eV (7%) too large; O 1s was, on average over 15 shifts, 0.02 eV (1%) off. The oxide's binding energies include this model's interface dipole, and are probably too high: against 18 measurements, such stacks' barriers for electrons in our DFT code's HSE06 were 0.8 eV off on average (25%) with oxidised interfaces and 1.3 eV (42%) with stoichiometric ones, mostly too low. In r²SCAN, in two stacks on Ru, a 4 × 4 mesh of k-points lowered the metal's line by 0.12 to 0.13 eV, which can be most of a metal atom's shift, and six of the oxide's by up to 0.06 eV (6% of a shift of 1 eV). In four stacks, twice the area moved eight of the oxide's lines by −0.07 to +0.12 eV. It raised most those whose hole draws part of an electron into the oxide, as happens where the barrier is low. ", "conventions": "A shift is positive where the binding energy is higher, and counts from a layer's mean line in the clean stack: Ti 2p from that of the electrode and O 1s from that of the monoclinic HfO₂(010). A mean line is that of the layer's regular inner atoms, with their mean initial state and the mean screening of up to three of them. In the oxide they are those 3 to 5.5 Å from the metal, which screens them more than it would a thick film, and so unevenly that this zero is uncertain by a few tenths of an eV. A shift's initial-state part is that of the core's Kohn–Sham level in the ground state, and its final-state part is the rest, which comes from how the hole is screened. Each binding energy is calculated as a difference from the same line in a gas, and put on an absolute scale by the measured C 1s at 290.91 eV in CH₄ (as given in Huang, J. Chem. Theory Comput., 20, 7990, 2024), Ti 2p₃/₂ at 465.4 eV in TiCl₄ (as given in Kahk, Faraday Discuss., 236, 364, 2022) and O 1s at 539.9 eV in H₂O (as given in Huang, J. Chem. Theory Comput., 20, 7990, 2024). A shift uses no measured value. Bader charges are our DFT code's, in r²SCAN, without the hole. Atoms keep their numbers in the clean stack. A depth counts from the plane that divides two layers, which an interface's own atoms can lie on either side of. Added atoms follow the last. A change is an atom's binding energy with the defect, less its own in the clean stack. Places in Å count from the defect's centre, with z across the layers.", "mean_lines_of_the_clean_stack": [{"line": "Ti 2p", "layer": "electrode", "inner_atoms": 12, "of_which_a_hole_counts_in_the_mean": 1, "shift_eV": "the zero", "Ti 2p₃/₂ binding energy from the Fermi level, eV": {"r²SCAN": 454.97, "LAK": 454.84, "PBEsol": 455.43}, "standard_deviation_of_their_initial_state_shifts_in_PBEsol_eV": 0.02}, {"line": "O 1s", "layer": "monoclinic HfO₂(010)", "inner_atoms": 32, "of_which_a_hole_counts_in_the_mean": 3, "shift_eV": "the zero", "O 1s binding energy from the Fermi level, eV": {"r²SCAN": 530.87, "LAK": 530.89, "PBEsol": 530.91}, "standard_deviation_of_their_initial_state_shifts_in_PBEsol_eV": 0.19, "part of the line that is screening by the other layers, in the continuum model, eV": -0.27}], "the_same_atoms_in_the_clean_stack": [{"atom": "Ti119", "place": "in the electrode's outer plane at interface 1", "bonds_angstrom": {"O292": 1.94, "N116": 2.034, "N107": 2.081, "N117": 2.171, "N108": 2.192, "N89": 2.244}, "bader_charge": 2.04, "Ti 2p shift, eV": {"r²SCAN": 0.91, "LAK": 0.96, "PBEsol": 0.76}, "parts_of_PBEsol's_shift_eV": {"initial_state": 0.82, "final_state": -0.06}, "Ti 2p₃/₂ binding energy from the Fermi level, eV": {"r²SCAN": 455.88, "LAK": 455.8, "PBEsol": 456.19}}, {"atom": "O292", "place": "2.1 Å into the monoclinic HfO₂(010) from the electrode's outer plane at interface 1", "bonds_angstrom": {"Ti119": 1.94, "Hf130": 2.119, "Hf134": 2.237}, "bond_angles_degrees": [99, 119, 122], "bader_charge": -1.3, "O 1s shift, eV": {"r²SCAN": -0.56, "LAK": -0.54, "PBEsol": -0.54}, "parts_of_PBEsol's_shift_eV": {"initial_state": 0.06, "final_state": -0.6}, "O 1s binding energy from the Fermi level, eV": {"r²SCAN": 530.32, "LAK": 530.35, "PBEsol": 530.37}, "its_gain_of_electrons_with_the_hole_in_r²SCAN": 0.0}], "with_the_defect": [{"place": "in the electrode's outer plane at interface 1", "new_bonds_angstrom": {"Ti92–C297": 2.13, "Ti111–C297": 2.08, "Ti112–C297": 2.12, "Ti118–C297": 2.1, "Ti119–C297": 2.08}, "atoms_with_a_hole": [{"atom": "C297", "which": "added", "place": "in the electrode's outer plane at interface 1", "bonds_angstrom": {"Ti111": 2.079, "Ti119": 2.08, "Ti118": 2.104, "Ti112": 2.12, "Ti92": 2.131}, "bader_charge": -1.74, "C 1s binding energy from the Fermi level, eV": {"r²SCAN": 281.88, "LAK": 281.82, "PBEsol": 282.25}}, {"atom": "Ti119", "which": "bonded to the added C", "place": "in the electrode's outer plane at interface 1", "bonds_angstrom": {"O292": 1.948, "N116": 2.038, "C297": 2.08, "N117": 2.195, "N108": 2.197, "N89": 2.262}, "bader_charge": 2.0, "Ti 2p shift, eV": {"r²SCAN": 0.81, "LAK": 0.87, "PBEsol": 0.63}, "parts_of_PBEsol's_shift_eV": {"initial_state": 0.52, "final_state": 0.11}, "Ti 2p₃/₂ binding energy from the Fermi level, eV": {"r²SCAN": 455.77, "LAK": 455.71, "PBEsol": 456.06}, "change_eV": {"r²SCAN": -0.11, "LAK": -0.09, "PBEsol": -0.13}, "parts_of_PBEsol's_change_eV": {"initial_state": -0.3, "final_state": 0.17}}, {"atom": "O292", "which": "3.1 Å from the defect's centre", "place": "2.1 Å into the monoclinic HfO₂(010) from the electrode's outer plane at interface 1", "bonds_angstrom": {"Ti119": 1.948, "Hf130": 2.115, "Hf134": 2.215}, "bond_angles_degrees": [100, 119, 122], "bader_charge": -1.3, "O 1s shift, eV": {"r²SCAN": -0.57, "LAK": -0.56, "PBEsol": -0.56}, "parts_of_PBEsol's_shift_eV": {"initial_state": 0.0, "final_state": -0.56}, "O 1s binding energy from the Fermi level, eV": {"r²SCAN": 530.3, "LAK": 530.33, "PBEsol": 530.35}, "its_gain_of_electrons_with_the_hole_in_r²SCAN": 0.0, "change_eV": {"r²SCAN": -0.02, "LAK": -0.02, "PBEsol": -0.02}, "parts_of_PBEsol's_change_eV": {"initial_state": -0.06, "final_state": 0.04}}], "near_atoms_angstrom": {"C297": [0.0, 0.0, 0.0], "Ti119": [-0.24, -2.06, 0.18], "Ti111": [0.22, 2.07, 0.07], "Ti118": [2.08, -0.3, 0.07], "Ti112": [-2.09, 0.34, 0.08], "Ti92": [-0.02, 0.01, -2.13], "O128": [-0.18, 2.13, 1.97], "N106": [2.32, 1.76, -0.05], "N108": [-2.39, -1.69, -0.06], "O124": [-2.15, -0.03, 2.0], "N88": [2.04, -0.37, -2.09], "N89": [-0.33, -2.08, -2.08], "N80": [-2.08, 0.43, -2.08], "N79": [0.28, 2.13, -2.1], "N116": [1.75, -2.48, -0.02], "N100": [-1.78, 2.54, -0.13], "O292": [0.01, -2.31, 2.09]}, "PBEsol's initial-state changes of the near atoms' lines, with no hole, eV": {"Ti119 2p": -0.3, "Ti111 2p": -0.27, "Ti118 2p": -0.23, "Ti112 2p": -0.2, "Ti92 2p": -0.08, "O128 1s": -0.04, "N106 1s": -0.04, "N108 1s": -0.03, "O124 1s": -0.02, "N88 1s": -0.03, "N89 1s": -0.03, "N80 1s": -0.03, "N79 1s": -0.03, "N116 1s": -0.05, "N100 1s": -0.05, "O292 1s": -0.06}}], "agreement_of_the_functionals_on_the_changes": {"margin": 0.1, "all methods": {"on_each_atom's_sign": {"agree": 0, "disagree": 0, "too_close_to_tell": 2}, "on_each_pair's_order": {"agree": 0, "disagree": 0, "too_close_to_tell": 1}}, "LAK against r²SCAN": {"on_each_atom's_sign": {"agree": 0, "disagree": 0, "too_close_to_tell": 2}, "on_each_pair's_order": {"agree": 0, "disagree": 0, "too_close_to_tell": 1}, "mean_difference": 0.01, "mean_absolute_difference_as_percent_of_the_mean_size": null, "mean_absolute_difference_in_changes_between_atoms_as_percent_of_their_mean_size": null}, "PBEsol against r²SCAN": {"on_each_atom's_sign": {"agree": 1, "disagree": 0, "too_close_to_tell": 1}, "on_each_pair's_order": {"agree": 0, "disagree": 0, "too_close_to_tell": 1}, "mean_difference": -0.01, "mean_absolute_difference_as_percent_of_the_mean_size": null, "mean_absolute_difference_in_changes_between_atoms_as_percent_of_their_mean_size": null}}, "median minutes for one hole on 32 CPUs, with each functional starting from the last one's orbitals": {"PBEsol": 13.2, "r²SCAN": 10.4, "LAK": 16.8}, "run_times": ["single points of the ground state in VASP, in PBEsol, then r²SCAN, then LAK, 2 runs (296 atoms): 2,390 to 3,055 s each on 32 vCPUs (AMD EPYC).", "single points with a core hole in VASP, in PBEsol, then r²SCAN, then LAK, 9 runs (296 atoms): 1,649 to 4,986 s each on 32 vCPUs (AMD EPYC, Intel Xeon)."]}